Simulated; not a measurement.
{"formula": "TiV2MoO6", "space_group": "R3", "property": "phonon spectrum", "method": {"name": "harmonic phonons by finite displacements in r²SCAN+U", "program": "Our DFT code for the forces and phonopy 4.13 for the dynamical matrices, with our own scripts for the force constants, their interpolation and the sums", "known_error": "In our tests of r²SCAN on magnetic insulators, mostly with a U, the highest optical frequency at Γ, without any longitudinal shift, was typically 1% from the measured one and at worst 35% (17 crystals), and the entropy, which lacks the spins' part, up to 22% too low (4). Those tests had phonopy's usual interpolation, and not this one, which hasn't been tested against measurement. It's least sure for the softest sound waves, which it can make too stiff or too soft, and so for the displacements, above all in layers, chains or molecules."}, "notes": ["The force constants are from frozen waves at 4 distinct wavevectors, on a superlattice that is at least 10 Å across.", "The LO–TO splitting is from Born charges and ε∞ found by perturbation theory in our DFT code with PBEsol+U, on the crystal as relaxed in PBEsol+U, with a U of 4.38 eV on Mo and 2.4 eV on V, so the longitudinal modes and the highest frequency are less sure than the rest.", "The optical frequencies at Γ are without the shift of the longitudinal modes.", "The sums over the modes are given whether or not the crystal survives to each temperature, and leave out anharmonicity, thermal expansion and the spins' part.", "An instability between the calculated wavevectors could be missed, as could a weak one to a uniform strain.", "The Debye temperature is that of a Debye spectrum with the same mean frequency, and can lie far from the usual one, which rests on the sound waves.", "Wavevectors q are in the reciprocal axes of the conventional cell.", "The remaining notes are on the crystal's structure and ground state.", "In r²SCAN+U, our DFT code puts Mo₂O₃, of which our lists have no measured sample, 0.2 eV per Mo below a mixture of Mo and MoO₂, with the metal at its fitted energy. VASP, whose U acts on other orbitals, puts it 0.1 eV above. So the energy of a reaction in which trivalent Mo changes its valence is unsure by a few tenths of an eV per Mo, which can bear on the energy above the hull.", "The gap in r²SCAN+U may be too narrow, but a U on Mo or W can also open a gap in a crystal that is really a metal.", "r²SCAN+U can choose the wrong magnetic order, or give one to a crystal that really has none."], "caution": "The crystal's structure or ground state is in some doubt; see the notes after the results.", "structure": {"cell": {"a": 5.093, "c": 14.347}, "sites": [["Ti", "3a", 0, 0, 0], ["V", "3a", 0, 0, 0.1951], ["V", "3a", 0, 0, 0.6988], ["Mo", "3a", 0, 0, 0.5029], ["O", "9b", -0.0076, 0.6917, 0.095], ["O", "9b", 0.0157, 0.3219, 0.6038]], "relaxed_in": "r²SCAN+U (U = 1.4 eV on Ti, 1 eV on V and 2.7 eV on Mo)", "starting_structure": "a calculated one from the Alexandria database"}, "values": {"has_imaginary_modes": false, "highest_frequency_cm-1": 689, "optical_frequencies_at_gamma_cm-1": [199, 199, 214, 243, 258, 258, 277, 277, 304, 304, 339, 351, 351, 366, 392, 422, 422, 448, 448, 463, 484, 551, 551, 571, 577, 577, 660], "highest_longitudinal_frequency_at_gamma_cm-1": 671, "frequencies_at_zone_boundary_cm-1": {"q = (0, 0, 3/2)": [75, 75, 161, 161, 197, 215, 230, 230, 239, 269, 281, 281, 335, 335, 351, 351, 368, 385, 409, 409, 462, 462, 486, 532, 532, 558, 590, 590, 635, 689], "q = (0, 1/2, 1)": [119, 144, 160, 174, 196, 200, 206, 220, 248, 263, 299, 309, 324, 338, 356, 369, 380, 386, 398, 448, 458, 465, 496, 500, 511, 538, 570, 612, 644, 650], "q = (1/2, 0, 1/2)": [124, 138, 150, 163, 177, 201, 241, 260, 272, 286, 298, 310, 322, 328, 338, 344, 370, 395, 410, 418, 465, 469, 480, 508, 532, 540, 582, 618, 641, 661]}, "dispersion_cm-1": {"(ζ, 0, 0)": {"ζ = 0": [0, 0, 0, 199, 213, 214, 243, 258, 268, 277, 293, 304, 304, 339, 351, 357, 366, 392, 422, 430, 448, 463, 484, 506, 551, 568, 571, 577, 648, 660], "ζ = 3/4*": [95, 112, 165, 184, 187, 202, 220, 229, 250, 284, 296, 305, 324, 334, 345, 354, 363, 392, 414, 428, 460, 463, 481, 520, 529, 551, 576, 600, 644, 667], "ζ = 3/2": [119, 144, 160, 174, 196, 200, 206, 220, 248, 263, 299, 309, 324, 338, 356, 369, 380, 386, 398, 448, 458, 465, 496, 500, 511, 538, 570, 612, 644, 650]}, "(ζ, ζ, 0)": {"ζ = 0": [0, 0, 0, 199, 213, 214, 243, 258, 268, 277, 293, 304, 304, 339, 351, 357, 366, 392, 422, 430, 448, 463, 484, 506, 551, 568, 571, 577, 648, 660], "ζ = 1/3*": [130, 146, 156, 166, 178, 199, 218, 241, 271, 287, 299, 315, 321, 333, 337, 366, 380, 387, 411, 426, 465, 469, 477, 507, 524, 539, 574, 611, 641, 655], "ζ = 1/2": [119, 144, 160, 174, 196, 200, 206, 220, 248, 263, 299, 309, 324, 338, 356, 369, 380, 386, 398, 448, 458, 465, 496, 500, 511, 538, 570, 612, 644, 650]}, "(0, 0, ζ)": {"ζ = 0": [0, 0, 0, 199, 199, 215, 247, 258, 258, 277, 277, 304, 304, 351, 351, 358, 375, 392, 422, 422, 448, 448, 466, 540, 551, 551, 577, 577, 645, 671], "ζ = 3/4*": [48, 51, 128, 181, 187, 213, 234, 237, 240, 277, 289, 319, 322, 329, 351, 355, 368, 392, 411, 416, 452, 458, 477, 538, 543, 549, 582, 586, 639, 680], "ζ = 3/2": [75, 75, 161, 161, 197, 215, 230, 230, 239, 269, 281, 281, 335, 335, 351, 351, 368, 385, 409, 409, 462, 462, 486, 532, 532, 558, 590, 590, 635, 689]}}, "density_of_states": {"bin_width_cm-1": 40, "percent_of_modes": [0, 1, 3, 5, 9, 8, 6, 10, 11, 8, 6, 8, 6, 6, 4, 3, 6, 0]}, "mean_frequency_cm-1": 366, "mean_frequency_by_element_cm-1": {"Ti": 287, "V": 269, "Mo": 222, "O": 436}, "debye_temperature_of_the_mean_frequency_K": 702, "widest_gap_cm-1": 16, "branch_groups": [{"branches": 28, "range_cm-1": [0, 619], "kinetic_energy_percent": {"O": 58, "V": 21, "Mo": 11, "Ti": 10}}, {"branches": 2, "range_cm-1": [635, 689], "kinetic_energy_percent": {"O": 92}}], "zero_point_energy_meV_per_atom": 68.1, "vibrational_free_energy_meV_per_atom": {"50 K": 68, "100 K": 67, "200 K": 61, "298 K": 47, "600 K": -31, "1000 K": -190}, "vibrational_entropy_J_per_K_mol_atoms": {"50 K": 0.5, "100 K": 3.0, "200 K": 10.1, "298 K": 16.8, "600 K": 31.8, "1000 K": 44.0}, "isochoric_heat_capacity_J_per_K_mol_atoms": {"50 K": 1.5, "100 K": 6.2, "200 K": 14.6, "298 K": 19.0, "600 K": 23.2, "1000 K": 24.3}, "isochoric_specific_heat_at_298_K_J_per_g_K": 0.557, "mean_on_site_force_constant_N_per_m": {"Ti": 279, "V": 252, "Mo": 344, "O": 197}, "rms_displacement_along_one_axis_at_298_K_Å": {"Ti": 0.066, "V": 0.064, "Mo": 0.058, "O": 0.074}, "rms_displacement_along_one_axis_at_0_K_Å": {"Ti": 0.039, "V": 0.039, "Mo": 0.032, "O": 0.053}, "rms_displacement_by_axis_at_298_K_Å": {"Ti": {"c": 0.067, "perpendicular to c": 0.065}, "V": {"c": 0.063, "perpendicular to c": 0.065}, "Mo": {"c": 0.056, "perpendicular to c": 0.059}, "O": {"c": 0.076, "perpendicular to c": 0.074}}}, "ground_state": {"method": "r²SCAN+U", "program": "our DFT code", "energy_above_hull_meV_per_atom": 12, "magnetic_order": "antiferromagnetic"}, "notes_on_the_results": {"notes": ["For the interpolation, each force constant, apart from the dipoles' part, which is summed by Ewald's method, is shared among its pair's periodic images, with weights that fall as the seventh power of their distance, and the shares are then adjusted to meet Born and Huang's conditions of rotational invariance and zero stress. That leaves the modes at the superlattice's own wavevectors as they were calculated.", "The zone's boundary is listed only where a wave doubles the cell. The softest mode there has 32% of its kinetic energy on V, 30% on O, 25% on Mo and 13% on Ti, and moves the atoms mostly perpendicular to c. V moves furthest.", "The forces are those of its calculated antiferromagnetic order at 0 K.", "The dispersion's lines are in the reciprocal axes of the conventional cell, and run from Γ up to the wave that doubles the primitive cell. A point with * is interpolated, which is least sure for the lowest branches, and can make a real mode imaginary, or an imaginary one real. At ζ = 0 the longitudinal modes have their shift for that direction.", "The remaining notes are on the crystal's structure and ground state.", "The lowest calculated mixture of competing phases rests on the fitted energy of Mo, with which that metal's compounds are usually off by 0.1 eV for each of its atoms, and seldom by over 0.3. Alloys and other metal-rich compounds of Mo are left out in r²SCAN+U, and one of them might lower the mixture."]}, "run_times": {"this_property": ["Our DFT code, r²SCAN+U single point, 93 runs (spin-polarised): from 27 s (20 atoms, 256 k-points) to 3.1 min (40 atoms, 128 k-points) on 16 vCPUs, summing to 2.8 h.", "Our DFT code, PBEsol+U single point, 4 runs (20 atoms, spin-polarised): from 5 s (32 k-points, light settings) to 11 s (49 k-points) on 4 vCPUs, summing to 33 s.", "Our DFT code, PBEsol+U single point, 2 runs (20 atoms, spin-polarised): 12 s (242 k-points) and 18 s (256 k-points) on 16 vCPUs.", "Our DFT code, PBEsol+U search for the lowest filling of the orbitals, 2 runs (20 atoms, 16 k-points, spin-polarised, light settings): 5 to 48 s each on 4 vCPUs (AMD EPYC).", "Our DFT code, PBEsol+U relaxation (20 atoms, 98 k-points, spin-polarised, 6 steps): 12 s on 16 vCPUs (Intel Xeon).", "Our DFT code, PBEsol+U single point with band energies, 3 runs (20 atoms, 242 k-points, spin-polarised): from 14 s (bands at 19 k-points) to 40 s (bands at 120 k-points) on 16 vCPUs (AMD EPYC), summing to 78 s.", "Our DFT code, PBEsol+U DFPT permittivity and Born charges with their ground state (20 atoms, 108 k-points, further k-points of its own for the field's response, spin-polarised): 33 s on 16 vCPUs (AMD EPYC).", "phonopy, phonon spectrum and thermal properties from given force constants (10 atoms): 6 s on 4 vCPUs (Intel Xeon).", "phonopy, phonon spectrum and thermal properties from given force constants (10 atoms): 47 s on 1 vCPU (Intel Xeon).", "phonopy, phonon density of states from given force constants (10 atoms): 22 s on 1 vCPU (Intel Xeon).", "phonopy, phonon dispersion from given force constants (10 atoms): 1 s on 1 vCPU (Intel Xeon).", "Together these used 46 vCPU-hours."]}}